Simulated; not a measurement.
{"formula": "Rb8PaO6", "space_group": "R-3", "property": "Bader charges", "method": {"name": "r²SCAN+rVV10, with Bader's analysis of the density", "program": "our DFT code", "known_error": "In our tests on over 100 crystals, our DFT code's and VASP's mean charges of an element differed by 0.01 e in the median, and by about 0.3 e at most, in perchlorates, where our DFT code's match a calculation with all the electrons."}, "notes": ["Sites are numbered by element in the order of the structure's list, and are given only where an element's atoms differ by 0.05 e or more.", "A Bader charge is not an oxidation state: in a salt it's usually smaller, and in an alloy it also counts how the atoms share the space.", "Our own script averages the atoms' charges, and gives any maximum of the density on a bond between two like atoms of a non-metal or metalloid to those atoms.", "Electrons between the atoms, as in an electride, count as an atom's unless the density has a maximum there.", "The values leave out spin–orbit coupling.", "The remaining notes are on the crystal's structure and ground state.", "Few compounds of Pa have been made, so a missing competing phase is likelier than usual."], "caution": "The crystal's structure or ground state is in some doubt; see the notes after the results.", "values": {"mean_charges_e": {"Rb": 0.7, "Pa": 2.84, "O": -1.38}, "charges_of_unlike_sites_e": {"Rb1": 0.8, "Rb2": 0.66}, "mean_basin_volumes_Å3": {"Rb": 38.9, "Pa": 16.4, "O": 17.6}, "electrons_outside_the_atoms_per_formula_unit": 0.11}, "structure": {"cell": {"a": 6.849, "c": 33.173}, "sites": [["Rb", "6c", 0, 0, 0.3333], ["Rb", "18f", 0, 0.3582, 0.0839], ["Pa", "3a", 0, 0, 0], ["O", "18f", 0, 0.7387, 0.04]], "relaxed_in": "r²SCAN+rVV10", "starting_structure": "a calculated one from the Alexandria database"}, "ground_state": {"method": "r²SCAN+rVV10", "program": "our DFT code", "energy_above_hull_meV_per_atom": 0, "magnetic_order": "none"}, "notes_on_the_results": {"notes": ["The density has maxima away from the nuclei, whose 0.11 electrons per formula unit belong to no atom.", "The basins leave out 4% of the cell, where the density is under 0.001 electrons per bohr³ or belongs to no atom.", "The remaining notes are on the crystal's structure and ground state.", "r²SCAN puts the filled 5f levels of protactinium too high and the empty ones too low, which can close a gap. Such salts are usually insulators, so the real crystal may well have a gap."]}, "run_times": {"this_property": ["Our DFT code, r²SCAN+rVV10 single point with Bader charges (15 atoms, 242 k-points): 23 s on 16 vCPUs (Intel Xeon)."]}}